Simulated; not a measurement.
{"formula": "RbLuBeF6", "space_group": "P2_1/m", "property": "electric field gradients and quadrupole couplings", "method": {"name": "r²SCAN", "program": "dft", "known_error": "In our tests on 74 crystals, 83 quadrupole couplings of various elements lay typically 10% from the measured ones, and within 25% four times in five, though small ones can be far off."}, "notes": ["The gradients are for atoms at rest. Vzz is the tensor's principal value of largest size. A coupling is the size of eQVzz/h, for the isotope's tabulated quadrupole moment Q (Stone, IAEA, INDC(NDS)-0833, 2021). A site's number counts its element's sites in the structure's order.", "Spin–orbit coupling is left out, which can move the gradients at and beside Lu. In our tests it moved some heavy elements' by next to nothing, and Bi's in Bi₂Se₃ by over half.", "The remaining notes are on the crystal's structure and ground state.", "r²SCAN puts Lu's filled 4f levels above fluorine's 2p band, so a fluoride's gap can be too narrow in r²SCAN. In our tests two Lu fluorides' gaps lay 1.2 to 1.3 eV under those with Y in place of Lu, against 0.2 to 0.3 in HSE06.", "The gap of a halide in r²SCAN is typically 25 to 35% too narrow, by our tests."], "caution": "Some of these results are doubtful; see the notes after them.", "structure": {"cell": {"a": 6.404, "b": 5.753, "c": 7.11, "beta": 113.95}, "sites": [["Rb", "2e", 0.083, 0.25, 0.216], ["Lu", "2e", 0.3927, 0.25, 0.8224], ["Be", "2e", 0.7683, 0.25, 0.5358], ["F", "2e", 0.573, 0.25, 0.6083], ["F", "2e", 0.9999, 0.25, 0.7288], ["F", "4f", 0.2428, 0.5329, 0.5974], ["F", "4f", 0.3237, 0.5012, 0.0291]], "relaxed_in": "r²SCAN", "starting_structure": "a calculated one from the Materials Project"}, "values": {"sites": {"Rb": {"Vzz_1e21_V_per_m2": 1.6, "asymmetry": 0.57, "Vzz_axis": "at 74° to its shortest bond (to F)", "isotope": "87Rb", "quadrupole_coupling_size_MHz": 5.15, "highest_NQR_line_MHz": 2.71}, "Lu": {"Vzz_1e21_V_per_m2": -8.06, "asymmetry": 0.95, "isotope": "175Lu", "quadrupole_coupling_size_MHz": 680, "highest_NQR_line_MHz": 132}, "Be": {"Vzz_1e21_V_per_m2": -0.072, "asymmetry": 0.99, "isotope": "9Be", "quadrupole_coupling_size_MHz": 0.092, "highest_NQR_line_MHz": 0.053}, "F1": {"Vzz_1e21_V_per_m2": 8.44, "asymmetry": 0.13}, "F2": {"Vzz_1e21_V_per_m2": 7.29, "asymmetry": 0.16}, "F3": {"Vzz_1e21_V_per_m2": 8.08, "asymmetry": 0.24}, "F4": {"Vzz_1e21_V_per_m2": 3.32, "asymmetry": 0.1}}}, "ground_state": {"method": "r²SCAN", "program": "dft", "energy_above_hull_meV_per_atom": 0, "magnetic_order": "none"}, "notes_on_the_results": {"notes": ["Where the asymmetry is near 1, Vzz's sign and axis say little."]}, "run_times": {"this_property": ["r²SCAN single point with electric field gradients (18 atoms, 160 k-points): 5 s on 16 vCPUs (AMD EPYC)."]}}